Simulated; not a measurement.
{"formula": "Tm3B5O12", "space_group": "Pmna", "property": "point defect", "of": {"defect": "Si on B's site", "site": ["B", "4h", 0, 0.4626, 0.8506]}, "method": {"name": "DD-RSH-CAM supercell at one k-point, with the atoms held where r²SCAN left them after a search in PBEsol, and corrected for its size", "program": "VASP 6.6.1, with our DFT code for the band gap and the permittivities, and pydefect 0.10.1 for the correction", "known_error": "Seventeen donors' levels were 0.19 eV from measured ones on average, but the six deeper than 0.1 eV were 0.4 off and the worst 1.7."}, "notes": ["Only the nearest neighbours are listed, so longer bonds may be left out.", "In our tests on nine oxides of Zn, Cd or main-group metals, DD-RSH-CAM's gap was always wider than the measured one, by 0.7 eV on average. So this gap may be too wide, and levels may lie nearer one edge or both than is given.", "The remaining notes are on the crystal's structure and ground state.", "The measured crystal that matches it was made under high pressure, and may be only metastable at normal pressure.", "Tm is calculated as trivalent, with its 4f electrons held in the core, so their moment and levels are left out. Its PAW file is pslibrary's, regenerated with an added f projector that was set by agreement with VASP.", "The gap in r²SCAN is usually too narrow, but the 4f levels that are left out, above all Pr's and Tb's, can really lie inside a wide gap, and make the real one narrower still."], "caution": "Some of these results are doubtful; see the notes after them.", "values": {"host_band_gap_eV": 8.94, "stable_charges": [1, -1], "transition_levels": [{"charges": "+1/-1", "above_valence_band_eV": 7.69, "below_conduction_band_eV": 1.25}]}, "structure": {"cell": {"a": 12.738, "b": 4.569, "c": 12.42}, "sites": [["Tm", "4e", 0.1323, 0, 0], ["Tm", "8i", 0.1354, -0.0019, 0.3065], ["B", "4f", 0.3384, 0.5, 0], ["B", "4h", 0, 0.4567, 0.6263], ["B", "4h", 0, 0.4626, 0.8506], ["B", "8i", 0.2019, 0.4678, 0.1509], ["O", "4g", 0.25, 0.3402, 0.25], ["O", "4h", 0, 0.2417, 0.9301], ["O", "4h", 0, 0.2399, 0.3602], ["O", "4h", 0, 0.3034, 0.7386], ["O", "8i", 0.095, 0.3392, 0.1452], ["O", "8i", 0.0959, 0.3346, 0.5743], ["O", "8i", 0.2042, 0.2212, 0.8483], ["O", "8i", 0.2332, 0.3085, 0.4356]], "relaxed_in": "r²SCAN", "starting_structure": "a measured one from the Crystallography Open Database"}, "ground_state": {"method": "r²SCAN", "program": "our DFT code", "energy_above_hull_meV_per_atom": 5, "magnetic_order_without_4f_moments": "none"}, "notes_on_the_results": {"notes": ["Charges from +1 to −1 were calculated, in a supercell of 160 atoms whose images lie 9.1 Å apart. There, at one mean-value k-point, away from Γ, VASP relaxed twelve defect structures with PBEsol, and then, with r²SCAN, the best at each charge that the defect held. A relaxation stops, often at its first step in the second functional, once it is predicted to gain under 4 meV more in the first or 8 meV in the second, and that gain is counted. One that runs out of steps may have up to 50 meV left. The size correction (after Kumagai and Oba) uses a static permittivity of 9.5 to 9.9 by axis. Of three sites it is on the one that is lowest at a charge of +1, by 0.78 and 1.12 eV in PBEsol. Its other charges were started only there, and on another site its levels may differ. Of the four sites that B has, only three were calculated.", "VASP then ran DD-RSH-CAM on four of the defect's structures and on the perfect cell, with the atoms held. Those are the states that were stable in r²SCAN or might become so, and the hybrid hasn't tested any other charge. The valence-band top is the perfect cell's highest level, moved by r²SCAN's step from its k-point to the true top, and the gap of 8.9 eV is DD-RSH-CAM's by our DFT code. The 4f electrons of Tm are held in the core, so any band edge, level or trapping that they would bring is left out. DD-RSH-CAM's share of exact exchange falls from 100% at short range to 30% at long range, which is the inverse of the crystal's electronic permittivity, and is half way between at 0.3 Å.", "As the Fermi level rises through the gap, the defect's charge goes from +1 to −1. (+1/−1) lies 7.69 eV above the valence-band top and 1.25 eV below the conduction-band bottom. It takes more than one electron at once (negative U), and there the charge 0 lies 0.40 eV higher.", "Counting from the valence-band top, the study from r²SCAN's energies, in HSE06's gap of 7.2 eV, has (+1/0) at 6.34 eV; (0/−1) unsettled at 6.38 eV. That puts (+1/0) 0.83 eV below HSE06's conduction-band bottom. That study's energy at a charge of 0 isn't plain r²SCAN's, whose self-interaction tends to spread a carrier. The trapped electron's energy is taken from its orbital, as calculated in the same structure without that carrier. Not all of that study's levels are settled.", "At a charge of +1, it has 4 O at 1.57 to 1.65 Å, where B had 4 O at 1.41 to 1.57 Å. At a charge of −1, it has 4 O at 1.73 to 1.84 Å, where B had 4 O at 1.41 to 1.57 Å, and lies 0.4 Å off the site, and one O atom has moved 1.0 Å off its site.", "With self-interaction taken out, the study in r²SCAN traps an electron 0.83 eV from the conduction-band bottom, at a charge of 0. Methods can differ by half an eV or more on such a carrier, even on one structure."]}, "run_times": {"this_property": ["Our DFT code, r²SCAN DFPT permittivity and Born charges with their ground state (80 atoms, 12 k-points): 5.1 min on 16 vCPUs (AMD EPYC).", "Our DFT code, RPA@r²SCAN dielectric matrix at one q-point with its ground state (80 atoms, 2 k-points, 3,015 empty bands, 100 eV screening cutoff): 3.5 min on 16 vCPUs (AMD EPYC).", "Our DFT code, DD-RSH-CAM single point (80 atoms, 8 k-points): 2.6 min on 32 vCPUs (AMD EPYC).", "Our DFT code, DD-RSH-CAM's screened stand-in single point with band energies (80 atoms, 8 k-points, bands at 2 k-points): 3.6 min on 32 vCPUs (AMD EPYC).", "Our DFT code, r²SCAN single point (80 atoms, 12 k-points): 53 s on 16 vCPUs (Intel Xeon).", "Our DFT code, HSE06 single point with band energies (80 atoms, 8 k-points, bands at 2 k-points): 10 min on 32 vCPUs (Intel Xeon).", "Our DFT code, r²SCAN single point with band energies (80 atoms, 32 k-points, bands at 4 k-points): 40 s on 16 vCPUs (Intel Xeon).", "Our DFT code, r²SCAN DFPT Γ-point phonons, permittivity and Born charges with their ground state (80 atoms, 12 k-points): 76 min on 16 vCPUs (Intel Xeon).", "pydefect, finite-size charge corrections, 24 runs: 2 to 12 s each on 4 vCPUs, summing to 95 s.", "Its runs, timed or not, include those on the perfect crystal, and the semilocal search for the defect's structures."]}}